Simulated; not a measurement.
{"title": "H* + H* → H₂(g), at two bonded surface atoms (In–H and Sb–H) on InSb(110)", "sort": "recombinative desorption", "process": "epitaxy on InSb from the vapour, or its doping, pretreatment or contamination", "equation": "H* + H* → H₂(g)", "surface": "InSb(110): unreconstructed, and the face of cleavage rather than the usual one of growth. It is clean but for the reacting site. The site is two bonded surface atoms (In and Sb), which each bear H. In the equation, * marks a group on the surface.", "series": [{"series": "recombinative desorption, as the crystal changes (reaction: H* + H* → H₂(g); face: (110); cover of the other sites: none; site: two bonded surface atoms)", "what_changes": "the crystal", "here": "InSb, at two bonded surface atoms (In–H and Sb–H)"}, {"series": "recombinative desorption, as the reaction changes (crystal: InSb; face: (110); cover of the other sites: none; site: two bonded surface atoms)", "what_changes": "the reaction", "here": "H* + H* → H₂(g), at two bonded surface atoms (In–H and Sb–H)"}, {"series": "recombinative desorption, as the site changes (reaction: H* + H* → H₂(g); crystal: InSb; face: (110); cover of the other sites: none)", "what_changes": "the site", "here": "at two bonded surface atoms (In–H and Sb–H)"}], "method": {"slab": "The slab has 5 atomic layers, and was built at the bulk's r²SCAN+rVV10 lattice constants. Its lowest layer is held, as is the underside's ending of H. The top's reconstruction and cover were chosen, and weren't tested against others. For this record DFT relaxed all but the 24 held atoms of the slab's 74 (In₃₀Sb₃₀H₁₄), in a periodic cell of 13.83 by 13.04 Å at 90° (1.80 nm²) that is 25 Å high.", "dft": "Plane-wave PAW DFT in our DFT code, with a cutoff of 510 eV (around which the plane waves fade out), a 2×2 mesh of k-points shifted from Γ by 0.5 and 0.5 of a step, Gaussian smearing of 0.02 eV and a dipole correction. Each gas is one molecule in a box, at the same cutoff. Structures were converged on r²SCAN+rVV10's own forces, to 0.03 eV/Å unless a doubt says otherwise, by our optimiser, in which a learned potential only chooses the next point. Each energy is then a single point with a search for lower electronic states, magnetic ones included. The values in HSE06-D3(BJ), rev-vdW-DF2, RPBE and ωB97M-V are such single points on r²SCAN+rVV10's structures, and not those methods' own minima or saddles. RPBE has no dispersion term, so can put a state that dispersion binds, as it does a large adsorbed molecule, far too high.", "search": "Paths were searched with the potential PET-MAD (PET-MAD-S 1.6, learned from r²SCAN without spin), with D3(BJ) added. From 1 choice of reacting atoms it relaxed 95 poses with the bonds half made, tried to climb from 1 of them to saddles, and drove the bonds from 10 other starts, and found 11 paths, repeats included. One of the lowest paths was then tried in DFT. Each saddle has a negative curvature in DFT, and was followed down on both sides. A lower path, or another reaction altogether, may exist.", "zero_point_terms": "They are harmonic, from the vibrations of 8 atoms at and around the reacting bonds, with all the others held. Each is for r²SCAN+rVV10's own states, and needn't suit a method whose value is between others.", "warnings": "The optimiser's points go through the program's interface for dynamics, which can warn of a trajectory's energy whenever the search jumps to an unrelated structure. A real change of electronic state at a given structure shows against its single point, and is then listed as a doubt."}, "known_errors": ["This sort of step missed our check against measurements. Against 6 measured barriers to the desorption of H₂ from Si, Ge and diamond, and of HCl and HBr from Ge, with zero-point terms added and the lowest of our mechanisms for each, r²SCAN+rVV10 was off by 0.33 eV on average (15% of their mean size), and too high in 4. On the same structures the error was 0.34 eV (15%) in HSE06-D3(BJ), 0.43 eV (19%) in rev-vdW-DF2, 0.49 eV (21%) in RPBE. Of 8 differences over 0.3 eV between those cases, r²SCAN+rVV10 had the right sign in 8, and was off by 0.63 eV (39%) on average. Most of the references rest on desorption peaks with an assumed prefactor, and are uncertain by about 15%. The largest misses, on diamond, are each for one mechanism. ", "In 94 random steps of this kind, a second search with two to four times the tries found a path more than 0.1 eV lower, or one with no barrier, in 6, where barriers averaged 1.0 eV. Six slower ones hadn't ended, and neither search can find a mechanism that wasn't among its routes.", "On our structures, mostly of non-metals, VASP's single points repeated 133 of r²SCAN+rVV10's barriers to 0.008 eV on average (1% of their mean size), and 159 reaction energies to 0.012 eV (1%). A finer k-mesh moved such values by under 0.01 eV on average (under 1%), and by 0.17 eV at most.", "Energies are electronic ones, extrapolated to no smearing, with no zero-point, thermal or entropy terms and no spin–orbit coupling. They hold for this slab and coverage, and the slab's size wasn't varied for this case."], "reacting_bonds": {"site_and_mechanism": "the two groups join and leave", "bonds_to_form": ["H73–H74"], "bonds_to_break": ["In8–H73", "Sb4–H74"]}, "outcome": "One saddle was found on the path.", "values": [{"quantity": "barrier", "definition": "The energy of the saddle less that of the surface before the step. The path itself starts 0.32 eV above the latter, and no barrier between those two was calculated.", "eV": {"r²SCAN+rVV10": 1.12, "HSE06-D3(BJ)": 1.22, "rev-vdW-DF2": 1.02, "RPBE": 1.02, "ωB97M-V": 1.46}, "agreement": "The slab's 4 methods with dispersion span 0.44 eV, or 39% of r²SCAN+rVV10's value.", "zero_point_term_to_add_eV": {"r²SCAN+rVV10": -0.06}}, {"quantity": "reverse barrier", "definition": "The energy of the saddle less that of the path's end.", "eV": {"r²SCAN+rVV10": 1.51, "HSE06-D3(BJ)": 1.57, "rev-vdW-DF2": 1.51, "RPBE": 1.56, "ωB97M-V": 1.74}, "agreement": "The slab's 4 methods with dispersion span 0.23 eV, or 15% of r²SCAN+rVV10's value.", "zero_point_term_to_add_eV": {"r²SCAN+rVV10": -0.05}}, {"quantity": "reaction energy", "definition": "The energy of the products apart less that of the surface before the step. It's negative where the step releases energy. The surface after is the lowest of 2 relaxed forms.", "eV": {"r²SCAN+rVV10": -0.32, "HSE06-D3(BJ)": -0.25, "rev-vdW-DF2": -0.43, "RPBE": -0.58, "ωB97M-V": -0.18}, "agreement": "The slab's 4 methods with dispersion agree on the sign, and span 0.25 eV, or 78% of r²SCAN+rVV10's value. RPBE, without dispersion, has the same sign as r²SCAN+rVV10.", "zero_point_term_to_add_eV": {"r²SCAN+rVV10": -0.06}}, {"quantity": "reaction energy before anything leaves", "definition": "The energy of the path's end less that of the surface before the step.", "eV": {"r²SCAN+rVV10": -0.39, "HSE06-D3(BJ)": -0.35, "rev-vdW-DF2": -0.49, "RPBE": -0.54, "ωB97M-V": -0.28}, "agreement": "The slab's 4 methods with dispersion agree on the sign, and span 0.21 eV, or 54% of r²SCAN+rVV10's value. RPBE, without dispersion, has the same sign as r²SCAN+rVV10.", "zero_point_term_to_add_eV": {"r²SCAN+rVV10": -0.01}}, {"quantity": "desorption energy of what leaves", "definition": "The energy of the products apart less that of the path's end. It includes the surface's relaxation afterwards, and no barrier to it was searched for.", "eV": {"r²SCAN+rVV10": 0.07, "HSE06-D3(BJ)": 0.1, "rev-vdW-DF2": 0.06, "RPBE": -0.04, "ωB97M-V": 0.1}, "agreement": "The slab's 4 methods with dispersion agree on the sign, and span 0.04 eV. RPBE, without dispersion, has the opposite sign to r²SCAN+rVV10.", "zero_point_term_to_add_eV": {"r²SCAN+rVV10": -0.05}}], "rate_constants": {"about": "log₁₀ of rates in s⁻¹ over one saddle at one site, by harmonic transition-state theory. Each takes its method's energies, and r²SCAN+rVV10's quantum vibrations of the atoms that the zero-point terms cover, with those under 50 cm⁻¹ raised to that. The spread is that of the methods with dispersion. It isn't the whole error, since tunnelling, other paths, anharmonic motion and the other atoms' entropy are left out. None is given where a barrier is too low for the theory, or from a molecule that the method binds by under 3kT. They haven't been checked against measurements, and aren't rates of growth or etching.", "tables": [{"of": "From the surface before the step over the saddle.", "rates": [{"celsius": 300, "log10_per_second": {"r²SCAN+rVV10": 3.7, "HSE06-D3(BJ)": 2.8, "rev-vdW-DF2": 4.6, "RPBE": 4.6, "ωB97M-V": 0.7}, "spread_in_decades": 3.9}, {"celsius": 400, "log10_per_second": {"r²SCAN+rVV10": 5.1, "HSE06-D3(BJ)": 4.3, "rev-vdW-DF2": 5.8, "RPBE": 5.8, "ωB97M-V": 2.5}, "spread_in_decades": 3.3}, {"celsius": 500, "log10_per_second": {"r²SCAN+rVV10": 6.2, "HSE06-D3(BJ)": 5.5, "rev-vdW-DF2": 6.8, "RPBE": 6.8, "ωB97M-V": 3.9}, "spread_in_decades": 2.9}]}]}, "states": {"about": "All of these are r²SCAN+rVV10's, unless a key names another method. An atom's number is its place in the cell, and a bonded neighbour is any atom within about 1.3 times the sum of the covalent radii, which at a saddle can be a mere contact. Energies count from the surface before the step, with any arriving gas far away. An imaginary wavenumber is from DFT's curvature along a direction that the optimiser's model gave, so its size is a lower limit. Stiff vibrations are the harmonic ones above 1300 cm⁻¹, of the atoms around the reacting bonds alone. A slab's gap and edges are those of the whole thin slab at its k-points, surface states and underside included, so they aren't the material's own. Those points omit Γ, so they can overstate even the slab's gap, and serve only to compare states. Where a molecule has no bound empty level, its LUMO is a state of its box. The dipole is the whole cell's, and is positive where its positive end is on top.", "in_order": [{"state": "the surface before the step", "is": "a minimum", "energy_eV": 0.0, "lengths_Å": {"H73–H74": 4.41, "In8–H73": 1.74, "Sb4–H74": 1.71}, "stiff_vibrations_per_cm": [1737, 1929], "bonded_neighbours_Å": {"Sb4": "H74 1.71, In7 2.83, In16 2.84, In8 2.94", "In8": "H73 1.74, Sb5 2.82, Sb20 2.83, Sb4 2.94", "H73": "In8 1.74", "H74": "Sb4 1.71"}, "bader_charges_e": {"Sb4": -0.09, "In8": 0.69, "H73": -0.34, "H74": -0.29}, "gap_eV": {"r²SCAN+rVV10": 1.5, "HSE06-D3(BJ)": 1.82}, "band_edges_from_the_vacuum_eV": {"r²SCAN+rVV10": {"highest_filled": -5.08, "lowest_empty": -3.58}, "HSE06-D3(BJ)": {"highest_filled": -5.21, "lowest_empty": -3.39}}, "dipole_e_Å": 0.22}, {"state": "the path's start", "is": "a minimum", "energy_eV": 0.32, "lengths_Å": {"H73–H74": 3.0, "In8–H73": 1.73, "Sb4–H74": 1.76}, "other_bonds_since_the_reactants": "In8–H74 formed"}, {"state": "the saddle", "is": "a saddle", "energy_eV": 1.12, "lengths_Å": {"H73–H74": 1.16, "In8–H73": 1.86, "Sb4–H74": 1.98}, "angles_deg": {"In8–H73–H74": 83, "Sb4–H74–H73": 169}, "imaginary_wavenumber_per_cm": 1109, "stiff_vibrations_per_cm": [1459], "bonded_neighbours_Å": {"Sb4": "H74 1.98, In7 2.80, In16 2.83, In8 3.42", "In8": "H73 1.86, H74 2.07, Sb20 2.76, Sb5 2.76, Sb4 3.42", "H73": "In8 1.86", "H74": "Sb4 1.98, In8 2.07"}, "bader_charges_e": {"Sb4": -0.32, "In8": 0.62, "H73": -0.29, "H74": -0.08}, "gap_eV": {"r²SCAN+rVV10": 1.5, "HSE06-D3(BJ)": 1.81}, "dipole_e_Å": 0.22}, {"state": "the path's end", "is": "a minimum", "energy_eV": -0.39, "lengths_Å": {"H73–H74": 0.75, "In8–H73": 3.05, "Sb4–H74": 4.0}, "stiff_vibrations_per_cm": [4348], "bonded_neighbours_Å": {"Sb4": "In7 2.81, In8 2.81, In16 2.84", "In8": "Sb20 2.80, Sb5 2.81, Sb4 2.81", "H73": "H74 0.75", "H74": "H73 0.75"}, "bader_charges_e": {"Sb4": -0.42, "In8": 0.49, "H73": 0.0, "H74": -0.01}, "gap_eV": {"r²SCAN+rVV10": 1.45, "HSE06-D3(BJ)": 1.76}, "dipole_e_Å": 0.28}, {"state": "the surface after the step", "is": "a minimum", "bonded_neighbours_Å": {"Sb4": "In8 2.81, In7 2.81, In16 2.84", "In8": "Sb20 2.80, Sb5 2.81, Sb4 2.81"}, "bader_charges_e": {"Sb4": -0.42, "In8": 0.47}, "gap_eV": {"r²SCAN+rVV10": 1.44, "HSE06-D3(BJ)": 1.75}, "band_edges_from_the_vacuum_eV": {"r²SCAN+rVV10": {"highest_filled": -5.04, "lowest_empty": -3.59}, "HSE06-D3(BJ)": {"highest_filled": -5.16, "lowest_empty": -3.41}}, "dipole_e_Å": 0.25}, {"state": "the leaving gas", "is": "a molecule of H₂", "lengths_Å": {"H73–H74": 0.74}, "stiff_vibrations_per_cm": [4431], "bonded_neighbours_Å": {"H73": "H74 0.74", "H74": "H73 0.74"}, "bader_charges_e": {"H73": 0.0, "H74": 0.0}, "homo_lumo_gap_eV": {"r²SCAN+rVV10": 10.91, "HSE06-D3(BJ)": 11.49}}]}, "structures": {"about": "Positions in Å of the reacting groups and the atoms that hold them, with the vacuum along +z. The slab is periodic in its plane, so two bonded atoms may be printed a cell apart. The minima and saddles are r²SCAN+rVV10's.", "the path's start": "Sb4 2.27 4.65 16.81; Sb5 6.89 4.55 16.95; In7 -0.14 5.92 16.08; In8 5.08 6.65 16.65; In16 2.27 3.16 14.38; Sb20 4.67 8.07 14.27; H73 4.53 7.51 18.05; H74 3.15 5.90 15.93", "the saddle": "Sb4 2.26 4.51 16.99; Sb5 6.94 4.48 16.96; In7 -0.04 5.86 16.15; In8 5.05 6.37 16.29; In16 2.36 3.29 14.44; Sb20 4.58 8.09 14.18; H73 4.04 6.98 17.72; H74 3.30 6.15 17.39", "the path's end": "Sb4 2.31 4.55 16.93; Sb5 6.92 4.55 16.93; In7 0.00 5.92 16.10; In8 4.62 5.93 16.11; In16 2.31 3.20 14.43; Sb20 4.61 8.07 14.30; H73 4.88 8.05 18.29; H74 4.28 7.65 18.50"}, "run_times": ["relaxations with the learned potential PET-MAD and D3(BJ) (74 atoms): 58 s on 8 vCPUs (Intel Xeon).", "search for the step's paths with the learned potential PET-MAD and D3(BJ) (74 atoms): 376 s on 16 vCPUs (Intel Xeon).", "r²SCAN+rVV10 relaxation in our DFT code, with the learned potential PET-MAD choosing the steps, 3 runs (72 to 74 atoms): 134 to 191 s each on 16 vCPUs (Intel Xeon).", "r²SCAN+rVV10 single point in our DFT code, with a search for lower electronic states, 7 runs (72 to 74 atoms): 131 to 773 s each on 16 vCPUs (AMD EPYC, AMD EPYC 9755, Intel Xeon).", "r²SCAN+rVV10 search for saddles and their ends in our DFT code, with the learned potential PET-MAD choosing the steps (74 atoms): 564 s on 16 vCPUs (AMD EPYC).", "r²SCAN+rVV10 relaxation of a molecule in our DFT code, with the learned potential PET-MAD choosing the steps (2 atoms): 23 s on 8 vCPUs (AMD EPYC).", "r²SCAN+rVV10 single point of a molecule in our DFT code, with a search for lower electronic states (2 atoms): 19 s on 8 vCPUs (AMD EPYC 9755).", "rev-vdW-DF2 single point of a molecule in our DFT code, with a search for lower electronic states (2 atoms): 9 s on 8 vCPUs (AMD EPYC 9755).", "RPBE single point of a molecule in our DFT code, with a search for lower electronic states (2 atoms): 5 s on 8 vCPUs (AMD EPYC 9755).", "HSE06-D3(BJ) single point of a molecule in our DFT code, with a search for lower electronic states (2 atoms): 21 s on 8 vCPUs (AMD EPYC 9755).", "ωB97M-V single point of a molecule in our DFT code, with a search for lower electronic states (2 atoms): 36 s on 8 vCPUs (AMD EPYC 9755).", "rev-vdW-DF2 single point in our DFT code, with a search for lower electronic states (74 atoms): 134 s on 16 vCPUs (Intel Xeon 6975P-C).", "RPBE single point in our DFT code, with a search for lower electronic states (74 atoms): 75 s on 16 vCPUs (AMD EPYC).", "HSE06-D3(BJ) single point in our DFT code, with a search for lower electronic states (74 atoms): 900 s on 16 vCPUs (AMD EPYC).", "a run of our DFT code that needed more memory, 2 runs (72 to 74 atoms): 1,351 to 1,662 s each on 16 vCPUs (AMD EPYC).", "ωB97M-V single point in our DFT code, with a search for lower electronic states (74 atoms): 73 s on one H100.", "rev-vdW-DF2 single points on 3 structures in our DFT code, with a search for lower electronic states (74 atoms): 565 s on 16 vCPUs (Intel Xeon).", "RPBE single points on 3 structures in our DFT code, with a search for lower electronic states (74 atoms): 361 s on 16 vCPUs (AMD EPYC 9755).", "HSE06-D3(BJ) single points on 3 structures in our DFT code, with a search for lower electronic states (74 atoms): 2,212 s on 16 vCPUs (AMD EPYC).", "ωB97M-V single points on 3 structures in our DFT code, with a search for lower electronic states (74 atoms): 222 s on one H100.", "r²SCAN+rVV10 force constants by finite differences in our DFT code, 4 runs (72 to 74 atoms): 1,076 to 2,337 s each on 16 vCPUs (Intel Xeon).", "r²SCAN+rVV10 force constants by finite differences in our DFT code (2 atoms): 30 s on 8 vCPUs (AMD EPYC 9755)."]}